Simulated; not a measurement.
{"formula": "PdAgZnGa", "space_group": "F-43m", "property": "optical response and colour of a metal", "method": {"name": "r²SCAN", "program": "dft", "known_error": "In our tests on 21 metals, its reflectance near 633 nm missed the measured one by 4 percentage points in the median, but by 19 to 28 in copper, TiN and AuAl₂, and in an earlier test by 38 in VN."}, "notes": ["The spectrum is that of independent particles, without local fields or spin–orbit coupling. The free electrons' damping isn't calculated, but taken as 0.1 eV. The transitions between bands are smeared by 0.1 eV, and their lifetimes, which would smooth peaks and dips, are left out.", "A reflectance is a flat surface's at normal incidence, and the colour is that of its mirror reflection in daylight. They and ε are means over polarisations. The film is free-standing and has that mean ε, and the sunlight is AM1.5G. The sphere is far smaller than the wavelength, and a value for a range is a mean over photon energy.", "r²SCAN puts the filled d bands of Ag too high, so any transitions from them begin too low, in a true metal by some tenths of an eV.", "The lowest plasmon is taken as the first energy at which ε₁ rises through zero with an ε₂ under 2, or under 5 if that zero is sharp. The strongest peak of energy loss can lie far higher. Over 8 eV ε₁ often grazes zero, so the plasmon can be many eV wide, and another zero could have counted. Its energy hasn't been tested against measurement."], "structure": {"cell": {"a": 6.211}, "sites": [["Pd", "4a", 0, 0, 0], ["Ag", "4b", 0.5, 0.5, 0.5], ["Zn", "4c", 0.25, 0.25, 0.25], ["Ga", "4d", 0.75, 0.75, 0.75]], "relaxed_in": "r²SCAN", "starting_structure": "a calculated one from the Alexandria database"}, "values": {"unscreened_plasma_energy_of_free_electrons_eV": 8.5, "lowest_plasmon_eV": 12.11, "interband_onset_eV": null, "reflectance_percent": {"450 nm": 45, "550 nm": 43, "633 nm": 76, "650 nm": 80}, "permittivity_at_633_nm": {"ε1": -8.2, "ε2": 4.0}, "interband_ε2": {"0.5 eV": 20, "0.75 eV": 5.6, "1 eV": 2.8, "1.25 eV": 1.9, "1.5 eV": 1.9, "2 eV": 3.2, "3 eV": 9.2, "5 eV": 6.0}, "plasmonic_quality_−ε1/ε2_at_633_nm": 2.1, "colour_CIELAB": {"L*": 76, "a*": 18, "b*": 6, "C*": 19}, "sunlight_absorbed_by_an_opaque_piece_percent": 24, "daylight_through_a_10_nm_film_percent": 52, "absorption_of_a_small_sphere_in_water_um2_per_um3": {"400 to 700 nm": 29, "700 to 1350 nm": 1.5}, "mean_interband_ε2_from_800_to_2500_nm": 4.6}, "ground_state": {"method": "r²SCAN", "program": "dft", "energy_above_hull_meV_per_atom": 77, "magnetic_order": "none"}, "notes_on_the_results": {"notes": ["With the transitions between bands, the lowest plasmon lies at 12.11 eV, where the mean ε₁ rises through zero and ε₂, with the free electrons' part, is 1.6.", "Up to 8 eV, the mean ε₂ of the transitions between bands has a local peak of 9.3 at 2.8 eV. It is already over 1 at 0.3 eV, the lowest energy that is looked at, so no onset is given. A clear window, in which it stays under 1 just above the plasmon, is looked for only where the plasmon lies under 5 eV.", "Between 0.5 and 5 eV, a small sphere of it in water absorbs with its most prominent peak at 2.12 eV, where its cross-section for each volume is 46 μm² per μm³ and ε is −4.3 + 4.8i. By 5 eV that cross-section has risen further, to 67. The sphere's plasmon needs ε₁ near −3.5 and a small ε₂."]}, "run_times": {"this_property": ["r²SCAN single point with independent-particle optics (4 atoms, 1,024 k-points, 56 bands, k·p interpolation between the k-points): 22 s on 4 vCPUs (AMD EPYC)."]}}